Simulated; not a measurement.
{"formula": "Cu(IO3)2", "space_group": "P2_1/m", "property": "surface energy and band edges", "of": {"face": "(1 0 0)", "termination": "O, with I at 1.16 Å and 4 O at 2.25 Å beneath it as cut"}, "method": {"name": "r²SCAN+rVV10 on a slab, with HSE06 for the band edges that are marked so", "program": "dft", "known_error": "Magnets with a gap are untested, and on ten faces of other crystals ionisation energies were on average 0.8 eV too low in r²SCAN and 0.4 eV off in HSE06, and up to 1.7 and 1.1 too low."}, "notes": ["The slab was started in the crystal's magnetic order, and no other was tried at the face.", "Layers, chains or molecules can stay where the learned potential left them, with forces under the limit, so the outer atoms' moves are unsure.", "The moments are sizes, for each element's outermost atoms, however deep those lie. Each is within a sphere whose radius is about 0.4 of its atom's shortest bond, so a change in that bond at the face changes the value by that alone.", "The cut isn't flat, but goes round some atoms.", "The cut breaks 7.8 Cu–O (2.33 Å) bonds per nm², for the two new faces together.", "The slab's atoms weren't shaken in DFT, so any distortion that orders the orbitals at the face may have been missed. In our tests with a U on six faces whose ions have a choice of orbitals, shaking lowered two surface energies, by 12 and 23%.", "The slab is bare and stoichiometric. A learned potential (PET-OMat) chose its cut and starting positions, from which r²SCAN+rVV10 relaxed it, with its middle held. A reconstruction may have been missed.", "The values leave out spin–orbit coupling.", "The remaining notes are on the crystal's structure and ground state.", "Without a U, the gap in r²SCAN+rVV10 of a compound with moments on an open d shell can be several times too narrow.", "r²SCAN+rVV10 can choose the wrong magnetic order, or give one to a crystal that really has none."], "caution": "The crystal's structure or ground state is in some doubt; see the notes after the results.", "structure": {"cell": {"a": 4.943, "b": 6.276, "c": 8.157, "beta": 91.91}, "sites": [["Cu", "2a", 0, 0, 0], ["I", "2e", 0.0271, 0.25, 0.6563], ["I", "2e", 0.4645, 0.25, 0.2639], ["O", "2e", 0.1378, 0.25, 0.8804], ["O", "2e", 0.6995, 0.25, 0.1023], ["O", "4f", 0.2393, 0.0309, 0.1913], ["O", "4f", 0.2478, 0.0349, 0.5956]], "relaxed_in": "r²SCAN+rVV10", "starting_structure": "a calculated one from the Materials Project", "slab": {"atoms": 90, "thickness_A": 24.7, "surface_cell": {"a": 6.28, "b": 8.16, "gamma": 90.0}}}, "values": {"surface_energy_J_per_m2": 0.55, "ionisation_energy_eV": 6.89, "electron_affinity_eV": 5.81, "ionisation_energy_hse06_eV": 8.35, "electron_affinity_hse06_eV": 4.9, "gap_at_face_eV": 1.08, "tensile_surface_stress_averaged_over_directions_N_per_m": 0.5, "outer_atoms_move_out_from_slab_middle_A": {"O": 0.17}, "moment_within_spheres_of_topmost_atoms_μB": {"Cu": 0.68}, "their_moment_within_spheres_in_the_crystal_μB": {"Cu": 0.69}}, "ground_state": {"method": "r²SCAN+rVV10", "program": "dft", "energy_above_hull_meV_per_atom": 0, "magnetic_order": "ferromagnetic", "kind_of_order_is_decided_in_this_method": false}, "notes_on_the_results": {"notes": ["The remaining notes are on the crystal's structure and ground state.", "The magnetic order is undecided, since the lowest states are too close to rank with confidence.", "The gap depends on the order: in r²SCAN+rVV10 and on the same k-points, another state, with opposed spins and no net moment, has a gap that is 0.11 eV wider."]}, "run_times": {"this_property": ["The learned potential PET-OMat, first guess at the structure, which DFT may not use (18 atoms): 10 s on 4 vCPUs (AMD EPYC).", "The learned potential PET-OMat, screening and relaxations of candidate slabs, 4 runs: from 1.8 min (at most 96 atoms, 1 face) to 6.6 min (at most 96 atoms, 13 faces) on 16 vCPUs, summing to 16 min.", "r²SCAN+rVV10 relaxation in a fixed cell, 6 runs (spin-polarised, cell with vacuum): from 30 s (36 atoms, 12 k-points, 6 steps) to 6.7 min (144 atoms, 8 k-points, 7 steps) on 16 vCPUs, summing to 14 min.", "r²SCAN+rVV10 single point, 12 runs (spin-polarised): from 8 s (18 atoms, 60 k-points) to 5.8 min (144 atoms, 10 k-points, cell with vacuum) on 16 vCPUs, summing to 13 min.", "r²SCAN+rVV10 single point with band energies, 4 runs (spin-polarised): from 6 s (18 atoms, 36 k-points, bands at 1 k-point) to 16 min (144 atoms, 10 k-points, bands at 14 k-points, cell with vacuum) on 16 vCPUs, summing to 20 min.", "HSE06 single point with band energies (18 atoms, 36 k-points, bands at 3 k-points, spin-polarised): 48 s on 16 vCPUs (AMD EPYC).", "HSE06 single point, 3 runs (spin-polarised, cell with vacuum): from 88 s (36 atoms, 6 k-points) to 12 min (90 atoms, 3 k-points) on 16 vCPUs (AMD EPYC), summing to 15 min.", "Together these used 21 vCPU-hours.", "These runs were for 3 cuts of its faces together."]}}